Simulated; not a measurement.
{"series": "The Si vacancy on Hf2Si (CuAl2 type)", "what_changes": "the face", "about": "These values are gathered from the members' own records, and the series may have further members that aren't given here. A pair of members is compared in the methods that have both. The methods disagree on it if two put it in opposite orders, each by more than any stated margin, and it's otherwise too close to tell if one is within that margin. Signs are counted likewise. A percentage is null where the mean size is within the margin. Agreement between methods doesn't show that they're right.", "quantities": [{"quantity": "its migration barrier in the easiest direction, in eV", "methods_and_checks": ["Plane-wave DFT, on the structures of each member's meta-GGA, which began from a learned potential's search. PBEsol and RPBE are single points. A migration barrier is the highest saddle of the lowest route found on which the defect advances without end, over the lowest form that has the same atoms, which needn't lie on that route. The faces are bare and relaxed, and are ideal cuts unless a note says otherwise. A plane's energy here is the mean of an ideal cut's two sides, so a single face of another plane can be lower. This method missed its lab check. The main method differed from 11 measured barriers of a metal's own adatom, on faces of Al, Cu, Ir, Rh and W, by 22% on average (9 too high), and gave no value for 1 more. Our limit for passing is 20%. Vacancies, formation energies and compounds' faces are unchecked."], "members": [{"member": "(101)", "note": "Its cell has 60 sites. The search found other magnetic states, lower by up to 0.10 eV in r²SCAN. Their energies are used, but their structures weren't relaxed again. r²SCAN tends to overstate metals' magnetism. In r²SCAN the Si adatom on (101) forms for under 0.15 eV, so in equilibrium this face wouldn't stay as it was cut.", "r²SCAN": 2.31, "PBEsol": 2.33, "RPBE": 2.11}, {"member": "(110)"}, {"member": "(211)"}]}, {"quantity": "its activation energy in the easiest direction, with its effective formation from the bulk at the exact composition, in eV", "methods_and_checks": ["Plane-wave DFT, on the structures of each member's meta-GGA, which began from a learned potential's search. PBEsol and RPBE are single points. A migration barrier is the highest saddle of the lowest route found on which the defect advances without end, over the lowest form that has the same atoms, which needn't lie on that route. The faces are bare and relaxed, and are ideal cuts unless a note says otherwise. A plane's energy here is the mean of an ideal cut's two sides, so a single face of another plane can be lower. This method missed its lab check. The main method differed from 11 measured barriers of a metal's own adatom, on faces of Al, Cu, Ir, Rh and W, by 22% on average (9 too high), and gave no value for 1 more. Our limit for passing is 20%. Vacancies, formation energies and compounds' faces are unchecked."], "members": [{"member": "(101)", "note": "Its cell has 60 sites. The search found other magnetic states, lower by up to 0.10 eV in r²SCAN. Their energies are used, but their structures weren't relaxed again. r²SCAN tends to overstate metals' magnetism. In r²SCAN the Si adatom on (101) forms for under 0.15 eV, so in equilibrium this face wouldn't stay as it was cut.", "r²SCAN": 3.89, "PBEsol": 3.7, "RPBE": 3.55}, {"member": "(110)"}, {"member": "(211)"}]}]}